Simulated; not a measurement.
{"formula": "NaInThCl6", "space_group": "P-31c", "property": "effective masses", "method": {"name": "r²SCAN+rVV10 without spin–orbit coupling or phonons, as the bare bands' conductivity masses, averaged over each edge's carriers at 300 K", "program": "The DFT code and BoltzTraP2 26.3.1"}, "notes": ["A carrier's mass is the harmonic mean over directions.", "The distance to the next band is the least at one k-point, among the states within 0.1 eV of the edge.", "A density-of-states mass gives the effective density of states at 300 K, and can lie under the conductivity mass where a band isn't parabolic.", "Values are capped at 50 mₑ. A heavier mass is only rough, and the interpolation's noise can make it far too light.", "In reality an actinide's 5f bands are much changed by spin–orbit coupling and by correlation, which are left out, so the figures for any edge that is made of them are only a rough guide.", "The remaining notes are on the crystal's structure and ground state.", "The gap of a halide in r²SCAN+rVV10 is typically 25 to 35% too narrow, by our tests."], "caution": "Some of these results are doubtful; see the notes after them.", "values": {"electron_mass_mₑ": "over 50", "electron_masses_by_direction_mₑ": {"in the ab plane": "over 50", "along c": "over 50"}, "electron_density_of_states_mass_mₑ": 24, "effective_density_of_conduction_states_at_300_K_per_cm3": 3e+21, "conduction_bottom_at": "Γ", "distance_to_the_next_conduction_band_eV": 0.0, "hole_mass_mₑ": 1.1, "hole_masses_by_direction_mₑ": {"in the ab plane": 1.4, "along c": 0.86}, "hole_density_of_states_mass_mₑ": 1.1, "effective_density_of_valence_states_at_300_K_per_cm3": 2.9e+19, "valence_top_at": "Γ", "distance_to_the_next_valence_band_eV": 0.34}, "structure": {"cell": {"a": 7.145, "c": 12.911}, "sites": [["Na", "2c", "1/3", "2/3", 0.25], ["In", "2b", 0, 0, 0], ["Th", "2d", "2/3", "1/3", 0.25], ["Cl", "12i", 0.0089, 0.3731, 0.6313]], "relaxed_in": "r²SCAN+rVV10", "starting_structure": "a calculated one from the Alexandria database"}, "ground_state": {"method": "r²SCAN+rVV10", "program": "dft", "energy_above_hull_meV_per_atom": 57, "magnetic_order": "none"}, "notes_on_the_results": {"notes": ["Electrons, whose edge lies at Γ: 240 mₑ in the ab plane and 81 along c, with a harmonic mean of 140. Their density-of-states mass, with all bands and valleys, is 24.5 mₑ. At the edge's own wavevector, the next band lies 0.06 eV higher. Among the states within 0.1 eV of the edge, that vertical distance falls to zero.", "HSE06 puts the conduction bottom at M, so the electrons' masses may differ from these.", "A check of the slopes at some points suggests that the interpolation makes the electrons about 8% too heavy."], "on_the_method": {"known_error": "We have no test on bands as narrow as its electrons', whose masses depend strongly on the functional, and whose real carriers often hop as small polarons."}}, "run_times": {"this_property": ["r²SCAN+rVV10 single point with band energies, 6 runs (18 atoms, 32 k-points): from 6 s (bands at 12 k-points) to 65 s (bands at 320 k-points) on 16 vCPUs, summing to 2.3 min.", "BoltzTraP2, band interpolation and Boltzmann transport (18 atoms, 17 bands, 98 irreducible k-points): 22 s on 4 vCPUs (AMD EPYC).", "Together these used 38 vCPU-minutes."]}}